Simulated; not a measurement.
{"formula": "Tl3YAc2S6", "space_group": "C2/m", "property": "orbital make-up of the electronic states", "method": {"name": "r²SCAN+rVV10, with Löwdin's projections of the states", "program": "our DFT code", "known_error": "In our tests on 61 crystals, our DFT code and VASP agreed within 0.05 eV on a centre and 1 point on a share nine times in ten, but another choice of orbitals often changes a share by 10 to 60% of itself, and typically moves a centre by 0.1 eV, or by 0.3 for an early metal's d and 0.7 for a metal's p."}, "notes": ["Our DFT code projects the states on free atoms' orbitals, made orthogonal by Löwdin's method, and our own script averages over energy, so counts and shares are approximate.", "A shell's centre is the mean energy of the middle 80% of its filled states, over all its element's atoms, and its marks are the means around their 10% and 90% points. Its count includes its share of the bonds, so a formally empty shell has one too.", "Energies are from the valence-band top, and states are counted down to −12 eV, or −17 for Tl 6s, Tl 6p, Y 4d, Ac 6d and S 3p. A shell may have gaps between its marks, so its centre is a mean and needn't be a level. Weight in a distant band can pull a mark far out, and the centre too.", "The shares of the highest filled and the lowest empty state are means over any states that are degenerate with them. Those within 0.3 eV can differ, since a flatter band nearby can outweigh that state.", "The rest of the states lies in shells that aren't named, such as most elements' outer s, or in no orbital, as between the atoms. Most metals' empty p shells aren't projected on, so their neighbours' counts and shares take in part of that weight.", "The d shells of Y and Ac are wide enough to take in part of the neighbours' states, so their weight in the filled states can be too high.", "The f shell of Ac is empty in the free atom, so its count is mixed in from other states, and its weight in the filled states depends much on the projection.", "These states are calculated without spin–orbit coupling, which would split Tl 6p.", "The remaining notes are on the crystal's structure and ground state.", "The gap in r²SCAN+rVV10 is typically 20 to 30% too narrow, by our tests."], "values": {"filled_shells": {"Tl 6s": {"electrons_per_atom": 1.9, "centre_eV": -4.28, "lower_mark_eV": -5.6, "upper_mark_eV": -0.9}, "Tl 6p": {"electrons_per_atom": 0.9, "centre_eV": null, "lower_mark_eV": null, "upper_mark_eV": -1.7}, "Y 4d": {"electrons_per_atom": 1.7, "centre_eV": null, "lower_mark_eV": null, "upper_mark_eV": -1.3}, "Ac 6d": {"electrons_per_atom": 1.8, "centre_eV": null, "lower_mark_eV": null, "upper_mark_eV": -1.4}, "Ac 5f": {"electrons_per_atom": 0.5, "centre_eV": -3.14, "lower_mark_eV": -10.9, "upper_mark_eV": -1.0}, "S 3p": {"electrons_per_atom": 4.7, "centre_eV": -2.13, "lower_mark_eV": -3.7, "upper_mark_eV": -1.1}}, "shares_within_0.3_eV_of_the_valence_band_top_percent": {"S 3p": 70, "Tl 6s": 20, "Ac 5f": 4, "Tl 6p": 1, "Ac 6d": 1, "Y 4d": 1, "the rest": 3}, "shares_within_0.3_eV_of_the_conduction_band_bottom_percent": {"Ac 6d": 42, "Tl 6p": 18, "Y 4d": 14, "S 3p": 12, "Ac 5f": 2, "the rest": 12}, "shares_of_the_highest_filled_state_percent": {"S 3p": 72, "Tl 6s": 20, "Ac 5f": 5, "the rest": 2}, "shares_of_the_lowest_empty_state_percent": {"Ac 6d": 48, "Tl 6p": 21, "S 3p": 8, "Y 4d": 8, "Ac 5f": 2, "the rest": 13}}, "structure": {"cell": {"a": 7.412, "b": 12.804, "c": 7.758, "beta": 108.44}, "sites": [["Tl", "2a", 0, 0, 0], ["Tl", "4g", 0, 0.3335, 0], ["Y", "2d", 0, 0.5, 0.5], ["Ac", "4h", 0, 0.1667, 0.5], ["S", "4i", 0.2584, 0, 0.7137], ["S", "8j", 0.2253, 0.3441, 0.7074]], "relaxed_in": "r²SCAN+rVV10", "starting_structure": "a calculated one from the Alexandria database"}, "ground_state": {"method": "r²SCAN+rVV10", "program": "our DFT code", "energy_above_hull_meV_per_atom": 44, "magnetic_order": "none"}, "notes_on_the_results": {"notes": ["Part of Tl 6p lies far down, among the s bands, which pull its lower mark down to −12.3 eV, and can pull its centre too, which comes out at −4.14 eV, so neither is given as a value.", "Part of Y 4d lies far down, among the s bands, which pull its lower mark down to −11.7 eV, and can pull its centre too, which comes out at −3.38 eV, so neither is given as a value.", "Part of Ac 6d lies far down, among the s bands, which pull its lower mark down to −12.0 eV, and can pull its centre too, which comes out at −4.17 eV, so neither is given as a value."]}, "run_times": {"this_property": ["Our DFT code, r²SCAN+rVV10 single point with density of states (12 atoms, 4×4×4 k-mesh, 648-point k-mesh for the density of states): 32 s on 16 vCPUs (AMD EPYC)."]}}